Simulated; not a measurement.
{"formula": "HfSe3", "space_group": "P2_1/m", "property": "point defect", "of": {"defect": "N on Se's site", "site": ["Se", "2e", 0.6117, 0.25, 0.8307]}, "method": {"name": "r²SCAN+rVV10 supercell at one k-point, searched from several starting structures in PBEsol, corrected for its size, and set against HSE06's band edges", "program": "VASP 6.6.1, with our DFT code for the band edges and the permittivity, and pydefect 0.10.1 for the correction", "known_error": "Twenty-four acceptors' levels were 0.26 eV from measured ones on average, and mostly too deep; formation energies were 0.5 eV off for Schottky and Frenkel pairs, nearly all in halides, and a like calculation of neutral oxygen vacancies was 0.8 eV off."}, "notes": ["N₂ is taken as no richer than at 1000 K and 1 bar, and all else is at 0 K.", "Only the nearest neighbours are listed, so longer bonds may be left out.", "The remaining notes are on the crystal's structure and ground state.", "With spin–orbit coupling a gap in r²SCAN+rVV10 is usually too narrow, so it needn't be nearer the real one than the gap without."], "caution": "Some of these results are doubtful; see the notes after them.", "structure": {"cell": {"a": 5.404, "b": 3.726, "c": 9.464, "beta": 97.66}, "sites": [["Hf", "2e", 0.214, 0.25, 0.3435], ["Se", "2e", 0.047, 0.25, 0.8259], ["Se", "2e", 0.6117, 0.25, 0.8307], ["Se", "2e", 0.7372, 0.25, 0.4469]], "relaxed_in": "r²SCAN+rVV10", "starting_structure": "a calculated one from the Materials Project"}, "values": {"host_band_gap_eV": 0.94, "stable_charges": [0, -1], "transition_levels": [{"charges": "0/-1", "above_valence_band_eV": 0.38, "below_conduction_band_eV": 0.56}], "formation_energy_with_fermi_level_at_valence_band_top_eV": {"+1": 2.91, "0": 2.82, "-1": 3.2}, "formation_energy_with_fermi_level_in_mid_gap_eV": 2.73, "growth_for_these_energies": {"favours_the_defect": "most", "chemical_potentials_from_elements_at_0_K_eV": {"N": -1.03, "Se": -0.06}, "in_equilibrium_with": ["N₂ gas at 1000 K and 1 bar", "solid HfSe₂ from the Materials Project"]}, "unpaired_electrons": {"0": 1, "-1": 0}, "capture_of_a_carrier": {"charge_before": 0, "captures": "electron", "zero_phonon_line_eV": 0.56, "relaxation_energy_eV": 0.38, "mean_phonon_energy_meV": 36, "huang_rhys_factor": 10.7, "classical_barrier_to_nonradiative_capture_eV": 0.02, "emission_peak_if_radiative_eV": null, "emission_width_at_300_K_eV": null}}, "ground_state": {"method": "r²SCAN+rVV10", "program": "our DFT code", "energy_above_hull_meV_per_atom": 0, "magnetic_order": "none"}, "notes_on_the_results": {"notes": ["Charges from +1 to −1 were calculated, in a supercell of 48 atoms whose images lie 10.3 Å apart. There, at one mean-value k-point, away from Γ, VASP relaxed ten defect structures with PBEsol, and then, with r²SCAN+rVV10, the best at each charge that the defect held. A relaxation stops, often at its first step in the second functional, once it is predicted to gain under 4 meV more in the first or 8 meV in the second, and that gain is counted. One that runs out of steps may have up to 50 meV left. The size correction (after Kumagai and Oba) uses a static permittivity of 6.7 to 16.5 by axis. Of three sites it is on the one that is lowest at a charge of −1, by 0.01 and 0.30 eV in PBEsol. Its other charges were started only there, and on another site its levels may differ.", "Aligned by the mean electrostatic potential, HSE06's valence-band top lies 0.20 eV below r²SCAN+rVV10's, and its conduction-band bottom 0.22 eV above r²SCAN+rVV10's, whose gap is 0.52 eV with the supercell's settings. These values leave out spin–orbit coupling, which narrows the ground state's gap by 0.11 eV. Unless it is said below, a deep level stays put while those edges move, so its depth changes by that edge's shift.", "No positive state was found to be stable in the gap (though the crossing (+1/0) lies only 0.10 eV inside the valence band).", "At a charge of −1, it has 1 Se at 1.94 Å and 2 Hf at 2.07 Å, where Se had 1 Se at 2.36 Å and 2 Hf at 2.74 Å, and lies 0.8 Å off the site. At a charge of 0, with one unpaired electron and 73% of the atoms' spin on one N and one Se, it has 1 Se at 1.85 Å and 2 Hf at 2.10 Å, where Se had 1 Se at 2.36 Å and 2 Hf at 2.74 Å, and lies 1.0 Å off the site.", "At a charge of +1 it or the atoms near it can rearrange, but the best such structure that was found misses being stable by 0.10 eV where it comes nearest: it has 2 Se at 1.89 to 2.21 Å and 2 Hf at 2.08 Å, where Se had 1 Se at 2.36 Å and 2 Hf at 2.74 Å, and lies 1.7 Å off the site.", "At a charge of 0 the defect can capture an electron from the conduction-band bottom, which frees 0.56 eV. The atoms then move, by 3.0 amu^½ Å in mass-weighted distance, and give 0.38 eV to phonons, so the emission peaks at 0.18 eV. Of that relaxation, 0.06 eV is the correction for the cell's size, mostly for the ions' polarisation beyond it. The motion and its forces are only those within the cell. By the forces that set off that motion, the phonons' mean energy is 36 meV, and so the Huang–Rhys factor is 11. That makes the band 0.27 eV wide at half its height in the cold, and 0.36 eV at 300 K. The two states' parabolas cross 0.02 eV up, which is the classical barrier to capture without light. Any error in HSE06's gap passes into these energies. Stiff modes rule the phonons' mean energy, so the Huang–Rhys factor is a lower bound. By these energies so much of what the capture frees goes to phonons that it would hardly give light, so its peak and width are only for information. In our tests in GaN, this method's emission peaks were 0.15 to 0.9 eV too low.", "The remaining notes are on the crystal's structure and ground state.", "At its size, the gap in r²SCAN+rVV10 is typically 20 to 40% too narrow, by our tests, and can be under half the real one."]}, "run_times": {"this_property": ["Our DFT code, r²SCAN single point, 2 runs (8 atoms): 7 s (48 k-points) and 14 s (210 k-points) on 4 vCPUs (AMD EPYC).", "Our DFT code, r²SCAN single point with band energies (8 atoms, 126 k-points, bands at 191 k-points): 7 s on 16 vCPUs (AMD EPYC).", "Our DFT code, r²SCAN single point with band energies, 3 runs (8 atoms): from 10 s (126 k-points, bands at 19 k-points) to 12 s (126 k-points, bands at 24 k-points) on 4 vCPUs (AMD EPYC), summing to 33 s.", "Our DFT code, HSE06 single point with band energies (8 atoms, 80 k-points, bands at 4 k-points): 2.0 min on 16 vCPUs (Intel Xeon).", "Our DFT code, r²SCAN DFPT Γ-point phonons, permittivity and Born charges with their ground state (8 atoms, 126 k-points, 840-point k-mesh for the density and further k-points of its own for the field's response): 11 min on 16 vCPUs (AMD EPYC).", "pydefect, finite-size charge corrections, 11 runs: 2 to 3 s each on 4 vCPUs, summing to 26 s.", "Its runs, timed or not, include those on the perfect crystal, and any on an element, but not those behind its hull of competing phases."]}}